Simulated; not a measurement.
{"formula": "BaSn5", "space_group": "P6/mmm", "property": "Bader charges", "method": {"name": "r²SCAN, with Bader's analysis of the density", "program": "our DFT code", "known_error": "In our tests on over 100 crystals, our DFT code's and VASP's mean charges of an element differed by 0.01 e in the median, and by about 0.3 e at most, in perchlorates, where our DFT code's match a calculation with all the electrons."}, "notes": ["Sites are numbered by element in the order of the structure's list, and are given only where an element's atoms differ by 0.05 e or more.", "A Bader charge is not an oxidation state: in a salt it's usually smaller, and in an alloy it also counts how the atoms share the space.", "Our own script averages the atoms' charges, and gives any maximum of the density on a bond between two like atoms of a non-metal or metalloid to those atoms.", "Electrons between the atoms, as in an electride, count as an atom's unless the density has a maximum there.", "The values leave out spin–orbit coupling.", "The remaining notes are on the crystal's structure and ground state.", "A real form can lie above another if it is made at high pressure or temperature. DFT can also misrank two forms, as r²SCAN puts rutile above anatase, and hcp Co above bcc.", "r²SCAN puts grey tin, the reference for Sn, about 0.1 eV per atom too far below white tin, the metal (against the real difference in Mehl et al., arXiv:2010.07168). So a metal's formation energy can be about 0.1 eV too high for each Sn atom, as our fit to measured intermetallics also finds, with a wide scatter. That changes its energy above the hull only where elemental Sn is a competing phase."], "caution": "The crystal's structure or ground state is in some doubt; see the notes after the results.", "values": {"mean_charges_e": {"Ba": 1.25, "Sn": -0.25}, "charges_of_unlike_sites_e": {"Sn1": -0.16, "Sn2": -0.27}, "mean_basin_volumes_Å3": {"Ba": 28.9, "Sn": 30.7}}, "structure": {"cell": {"a": 5.395, "c": 7.233}, "sites": [["Ba", "1a", 0, 0, 0], ["Sn", "1b", 0, 0, 0.5], ["Sn", "4h", "1/3", "2/3", 0.2966]], "relaxed_in": "r²SCAN", "starting_structure": "a calculated one from the Materials Project"}, "ground_state": {"method": "r²SCAN", "program": "our DFT code", "energy_above_hull_meV_per_atom": 69, "magnetic_order": "none"}, "notes_on_the_results": {"notes": ["The remaining notes are on the crystal's structure and ground state.", "Another structure of this formula, one built by analogy with a form of BaGe₅, in space group Imma, lies 20 meV per atom below the crystal."]}, "run_times": {"this_property": ["Our DFT code, r²SCAN single point with Bader charges (6 atoms, 567 k-points): 11 s on 4 vCPUs (AMD EPYC)."]}}